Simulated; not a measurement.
{"formula": "Cs2PtBr4Cl2", "space_group": "I4/mmm", "property": "effective masses", "method": {"name": "r²SCAN+rVV10 without spin–orbit coupling or phonons, as the bare bands' conductivity masses, averaged over each edge's carriers at 300 K", "program": "The DFT code and BoltzTraP2 26.3.1", "known_error": "In our tests against HSE06 with spin–orbit coupling, r²SCAN's mean masses were 8% off for the electrons of 12 semiconductors and 13% off for the holes of nine, which were mostly too light."}, "notes": ["A carrier's mass is the harmonic mean over directions.", "The distance to the next band is the least at one k-point, among the states within 0.1 eV of the edge.", "Values are capped at 50 mₑ. A heavier mass is only rough, and the interpolation's noise can make it far too light.", "Coordinates of k are in the reciprocal axes of the conventional cell.", "The remaining notes are on the crystal's structure and ground state.", "In our tests on compounds of Rh, Ir, Pd, Pt or Au with oxygen or a halogen, the gap in r²SCAN+rVV10 was typically 30 to 50% narrower than HSE06's, which may itself be too wide."], "structure": {"cell": {"a": 7.323, "c": 10.646}, "sites": [["Cs", "4d", 0, 0.5, 0.25], ["Pt", "2a", 0, 0, 0], ["Br", "8h", 0.2402, 0.2402, 0], ["Cl", "4e", 0, 0, 0.2201]], "relaxed_in": "r²SCAN+rVV10", "starting_structure": "a calculated one from the Alexandria database"}, "values": {"electron_mass_mₑ": 0.63, "electron_masses_by_direction_mₑ": {"in the ab plane": 0.5, "along c": 1.4}, "electron_density_of_states_mass_mₑ": 1.0, "effective_density_of_conduction_states_at_300_K_per_cm3": 2.7e+19, "conduction_bottom_at": "zone-boundary point k = (0.5, 0.5, 0)", "distance_to_the_next_conduction_band_eV": 0.88, "hole_mass_mₑ": 1.3, "hole_masses_by_direction_mₑ": {"in the ab plane": 0.84, "along c": "over 50"}, "hole_density_of_states_mass_mₑ": 2.7, "effective_density_of_valence_states_at_300_K_per_cm3": 1.1e+20, "valence_top_at": "Γ", "distance_to_the_next_valence_band_eV": 0.31}, "ground_state": {"method": "r²SCAN+rVV10", "program": "dft", "energy_above_hull_meV_per_atom": 4, "magnetic_order": "none"}, "notes_on_the_results": {"notes": ["Holes, whose edge lies at Γ: 0.84 mₑ in the ab plane and 160 along c, with a harmonic mean of 1.26. Their density-of-states mass, with all bands and valleys, is 2.71 mₑ. At the edge's own wavevector, the next band lies 0.42 eV lower. Among the states within 0.1 eV of the edge, that vertical distance falls to about 0.31 eV."]}, "run_times": {"this_property": ["r²SCAN+rVV10 single point with band energies (9 atoms, 75 k-points, bands at 27 k-points): 15 s on 4 vCPUs (Intel Xeon).", "r²SCAN+rVV10 single point with band energies, 4 runs (9 atoms, 75 k-points): from 8 s (bands at 159 k-points) to 28 s (bands at 320 k-points) on 16 vCPUs, summing to 58 s.", "BoltzTraP2, band interpolation and Boltzmann transport (9 atoms, 6 bands, 399 irreducible k-points): 6 s on 4 vCPUs (AMD EPYC).", "Together these used 17 vCPU-minutes."]}}